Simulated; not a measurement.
{"formula": "C6H5K2NaO7", "space_group": "P-1", "property": "point defect", "of": {"defect": "H vacancy", "site": ["H", "2i", 0.2761, 0.7025, 0.8853]}, "method": {"name": "HSE06 supercell at one k-point, with the atoms held where r²SCAN+rVV10 left them after a search in PBEsol, and corrected for its size", "program": "VASP 6.6.1, with our DFT code for the band gap and the permittivities, and pydefect 0.10.1 for the correction"}, "notes": ["Charges from +3 to −1 were calculated, in a supercell of 126 atoms whose images lie 9.8 Å apart. There, at one mean-value k-point, away from Γ, VASP relaxed ten defect structures with PBEsol, and then, with r²SCAN+rVV10, the best at each charge that the defect held. A relaxation stops, often at its first step in the second functional, once it is predicted to gain under 4 meV more in the first or 8 meV in the second, and that gain is counted. One that runs out of steps may have up to 50 meV left. The size correction (after Kumagai and Oba) uses a static permittivity of 4.3 to 5.7 by axis. Of three sites it is on the one that is lowest at a charge of +1, by 0.92 and 1.57 eV in PBEsol. Its other charges were started only there, and on another site its levels may differ. Of the five sites that H has, only three were calculated.", "The remaining notes are on the crystal's structure and ground state.", "The gap in r²SCAN+rVV10 is typically 20 to 30% too narrow, by our tests."], "caution": "Some of these results are doubtful; see the notes after them.", "structure": {"cell": {"a": 5.444, "b": 7.608, "c": 11.073, "alpha": 82.37, "beta": 88.73, "gamma": 83.83}, "sites": [["K", "2i", 0.2363, 0.4572, 0.1369], ["K", "2i", 0.2511, 0.635, 0.4129], ["Na", "2i", 0.2481, 0.1289, 0.4038], ["H", "2i", 0.0084, 0.8225, 0.8172], ["H", "2i", 0.0419, 0.1187, 0.8671], ["H", "2i", 0.2643, 0.0016, 0.9697], ["H", "2i", 0.2761, 0.7025, 0.8853], ["H", "2i", 0.3482, -0.0253, 0.192], ["C", "2i", 0.2041, 0.7845, 0.8023], ["C", "2i", 0.2392, 0.0775, 0.8785], ["C", "2i", 0.2374, 0.6733, 0.6962], ["C", "2i", 0.2709, 0.0563, 0.656], ["C", "2i", 0.3333, 0.9546, 0.7839], ["C", "2i", 0.3759, 0.2429, 0.8767], ["O", "2i", 0.0493, 0.0673, 0.6227], ["O", "2i", 0.0462, 0.6206, 0.6553], ["O", "2i", 0.2623, 0.3783, 0.9138], ["O", "2i", 0.3999, 0.7667, 0.1588], ["O", "2i", 0.4071, 0.0912, 0.2023], ["O", "2i", 0.4415, 0.1222, 0.5933], ["O", "2i", 0.452, 0.6426, 0.654]], "relaxed_in": "r²SCAN+rVV10", "starting_structure": "a measured one from the Crystallography Open Database"}, "values": {"host_band_gap_eV": 6.24, "stable_charges": [1, 0, -1], "further_charges_may_be_stable": true, "transition_levels": [{"charges": "+1/0", "above_valence_band_eV": 2.84, "below_conduction_band_eV": 3.4}, {"charges": "0/-1", "above_valence_band_eV": 3.4, "below_conduction_band_eV": 2.84}]}, "ground_state": {"method": "r²SCAN+rVV10", "program": "our DFT code", "energy_above_hull_meV_per_atom": 104, "magnetic_order": "none"}, "notes_on_the_results": {"notes": ["VASP then ran HSE06 on three of the defect's structures and on the perfect cell, with the atoms held. Those are the states that were stable in r²SCAN or might become so, and the hybrid hasn't tested any other charge. The valence-band top is the perfect cell's highest level, moved by r²SCAN's step from its k-point to the true top, and the gap of 6.2 eV is HSE06's by our DFT code.", "As the Fermi level rises through the gap, the defect's charge seems to go from +1 to 0, then −1. (+1/0) lies 2.84 eV above the valence-band top and 3.40 eV below the conduction-band bottom. (0/−1) lies 3.40 eV above the valence-band top and 2.84 eV below the conduction-band bottom.", "Counting from the valence-band top, the study from r²SCAN+rVV10's energies, in the same gap, has (+1/0) at 2.66 eV; (0/−1) at 3.41 eV.", "At a charge of +1, its nearest C (at first 1.09 Å away) moves about 0.85 Å outwards, and 4 atoms have between them formed 1 H–O bond of 1.02 Å and 1 C–C bond of 1.61 Å. At a charge of 0, with one unpaired electron and 65% of the atoms' spin on one C, its nearest C (at first 1.09 Å away) moves about 0.2 Å outwards. At a charge of −1, its nearest C (at first 1.09 Å away) moves about 0.2 Å outwards.", "At a charge of +1, HSE06 leaves a force of 0.7 eV/Å, net of any in the perfect cell, on an atom, so that state might gain up to some tenths of an eV by relaxing.", "The study in r²SCAN has these doubts, which the hybrid hasn't tested. A separate search, for the crystal's doping limits, found this defect lower, with a formation energy at the valence-band top of 4.70 eV at a charge of −1, though perhaps on another site. So a stable charge or a level may be missing or wrong here.", "HSE06 often makes so wide a gap too narrow, by a few tenths of an eV or, in the widest, by over 2 eV, so levels may lie further from one edge or both than is given, and one just inside the true gap may be missed."], "on_the_method": {"known_error": "This sort of defect wasn't checked systematically, but donors' levels deeper than 0.1 eV were 0.3 eV from measured ones on average, and anion vacancies' 0.5 eV."}}, "run_times": {"this_property": ["Our DFT code, r²SCAN single point, 2 runs (42 atoms): 9 s (24 k-points) and 18 s (100 k-points) on 16 vCPUs (AMD EPYC).", "Our DFT code, r²SCAN single point with band energies, 2 runs (42 atoms, 24 k-points): 18 s (bands at 67 k-points) and 22 s (bands at 110 k-points) on 16 vCPUs (AMD EPYC).", "Our DFT code, HSE06 single point with band energies (42 atoms, 18 k-points, bands at 4 k-points): 4.5 min on 16 vCPUs (Intel Xeon).", "Our DFT code, r²SCAN single point with band energies (42 atoms, 50 k-points, bands at 4 k-points): 30 s on 16 vCPUs (Intel Xeon).", "Our DFT code, r²SCAN DFPT Γ-point phonons, permittivity and Born charges with their ground state (42 atoms, 24 k-points, further k-points of its own for the field's response): 4.9 min on 16 vCPUs (Intel Xeon).", "pydefect, finite-size charge corrections, 11 runs: 2 to 3 s each on 4 vCPUs, summing to 29 s.", "Its runs, timed or not, include those on the perfect crystal, and the semilocal search for the defect's structures."]}}